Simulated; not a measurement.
{"formula": "LaNiPtAl2", "space_group": "P4/nmm", "property": "Bader charges", "method": {"name": "r²SCAN, with Bader's analysis of the density", "program": "our DFT code", "known_error": "In our tests on over 100 crystals, our DFT code's and VASP's mean charges of an element differed by 0.01 e in the median, and by about 0.3 e at most, in perchlorates, where our DFT code's match a calculation with all the electrons."}, "notes": ["Sites are numbered by element in the order of the structure's list, and are given only where an element's atoms differ by 0.05 e or more.", "A Bader charge is not an oxidation state: in a salt it's usually smaller, and in an alloy it also counts how the atoms share the space.", "Our own script averages the atoms' charges, and gives any maximum of the density on a bond between two like atoms of a non-metal or metalloid to those atoms.", "Electrons between the atoms, as in an electride, count as an atom's unless the density has a maximum there.", "The values leave out spin–orbit coupling."], "values": {"mean_charges_e": {"La": 1.57, "Ni": -1.59, "Pt": -3.18, "Al": 1.6}, "charges_of_unlike_sites_e": {"Al1": 1.77, "Al2": 1.44}, "mean_basin_volumes_Å3": {"La": 21.2, "Ni": 20.9, "Pt": 34.2, "Al": 8.4}}, "structure": {"origin_choice": 2, "cell": {"a": 4.337, "c": 9.9}, "sites": [["La", "2c", 0.25, 0.25, 0.2368], ["Ni", "2a", 0.75, 0.25, 0], ["Pt", "2c", 0.25, 0.25, 0.6365], ["Al", "2b", 0.75, 0.25, 0.5], ["Al", "2c", 0.25, 0.25, 0.8923]], "relaxed_in": "r²SCAN", "starting_structure": "a calculated one from the Open Quantum Materials Database"}, "ground_state": {"method": "r²SCAN", "program": "our DFT code", "energy_above_hull_meV_per_atom": 59, "magnetic_order": "none"}, "run_times": {"this_property": ["Our DFT code, r²SCAN single point with Bader charges (10 atoms, 486 k-points): 66 s on 4 vCPUs (Intel Xeon)."]}}